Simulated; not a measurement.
{"formula": "La3Ru2Ga9", "space_group": "Immm", "property": "orbital make-up of the electronic states", "method": {"name": "r²SCAN, with Löwdin's projections of the states", "program": "our DFT code", "known_error": "In our tests on 61 crystals, our DFT code and VASP agreed within 0.05 eV on a centre and 1 point on a share nine times in ten, but another choice of orbitals often changes a share by 10 to 60% of itself, and typically moves a centre by 0.1 eV, or by 0.3 for an early metal's d and 0.7 for a metal's p."}, "notes": ["Our DFT code projects the states on free atoms' orbitals, made orthogonal by Löwdin's method, and our own script averages over energy, so counts and shares are approximate.", "A shell's centre is the mean energy of the middle 80% of its filled states, over all its element's atoms, and its marks are the means around their 10% and 90% points. Its count includes its share of the bonds, so a formally empty shell has one too.", "Energies are from the Fermi level, and states are counted down to −12 eV, or −17 for La 5d, Ga 4s and Ga 4p. A shell may have gaps between its marks, so its centre is a mean and needn't be a level. Weight in a distant band can pull a mark far out, and the centre too.", "Densities of states are of both spins, and are converged to about 5%, except beside narrow peaks and in dips. Those at the Fermi level are averaged over about 0.1 eV, so beside a steep edge they take in its tail.", "The rest of the states lies in shells that aren't named, such as most elements' outer s, or in no orbital, as between the atoms. Most metals' empty p shells aren't projected on, so their neighbours' counts and shares take in part of that weight.", "The d shell of La is wide enough to take in part of the neighbours' states, so its weight in the filled states and at the Fermi level can be too high.", "The f shell of La is empty in the free atom, so its count is mixed in from other states, and its weight in the filled states and at the Fermi level depends much on the projection."], "values": {"filled_shells": {"La 5d": {"electrons_per_atom": 2.3, "centre_eV": -2.58, "lower_mark_eV": -7.3, "upper_mark_eV": -0.5}, "La 4f": {"electrons_per_atom": 0.2, "centre_eV": -1.68, "lower_mark_eV": -4.8, "upper_mark_eV": -0.3}, "Ru 4d": {"electrons_per_atom": 7.4, "centre_eV": -1.97, "lower_mark_eV": -4.1, "upper_mark_eV": -0.7}, "Ga 4s": {"electrons_per_atom": 1.0, "centre_eV": -6.76, "lower_mark_eV": -9.1, "upper_mark_eV": -2.8}, "Ga 4p": {"electrons_per_atom": 2.0, "centre_eV": -3.2, "lower_mark_eV": -8.2, "upper_mark_eV": -0.7}}, "states_at_the_fermi_level_per_eV_per_atom": 0.25, "mean_states_per_eV_per_atom_in_ranges_from_the_fermi_level": {"−1.5 to 0 eV": 0.63, "−0.3 to 0 eV": 0.25, "0 to 0.3 eV": 0.36, "0 to 1.5 eV": 0.39}, "shares_at_the_fermi_level_percent": {"Ga 4p": 36, "Ru 4d": 30, "La 5d": 22, "La 4f": 5, "Ga 4s": 3, "the rest": 4}, "states_at_the_fermi_level_per_eV_per_atom_of_its_element": {"La 5d": 0.26, "La 4f": 0.064, "Ru 4d": 0.53, "Ga 4s": 0.014, "Ga 4p": 0.14}}, "structure": {"cell": {"a": 4.362, "b": 9.558, "c": 12.897}, "sites": [["La", "2a", 0, 0, 0], ["La", "4i", 0, 0, 0.3005], ["Ru", "4h", 0, 0.1777, 0.5], ["Ga", "2d", 0.5, 0, 0.5], ["Ga", "8l", 0, 0.282, 0.1265], ["Ga", "8l", 0, 0.3583, 0.3485]], "relaxed_in": "r²SCAN", "starting_structure": "a calculated one from the Alexandria database"}, "ground_state": {"method": "r²SCAN", "program": "our DFT code", "energy_above_hull_meV_per_atom": 63, "magnetic_order": "none"}, "notes_on_the_results": {"notes": ["Within 1.5 eV of the Fermi level the density of states, per eV and atom and averaged over about 0.1 eV, is highest (0.85) at −0.55 eV. Within 1.5 eV of the Fermi level it is lowest (0.20) at −0.10 eV."]}, "run_times": {"this_property": ["Our DFT code, r²SCAN single point with density of states (14 atoms, 9×9×9 k-mesh, 17×17×17 k-mesh for the density of states): 2.3 min on 16 vCPUs (AMD EPYC)."]}}